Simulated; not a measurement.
{"formula": "Ru2HfAl", "space_group": "P4/mmm", "property": "Mössbauer parameters", "of": {"nucleus": "99Ru"}, "method": {"name": "r²SCAN", "program": "dft", "known_error": "In our tests its isomer shifts missed 11 measured ones by 0.06 mm/s on average, of a range of 1.9."}, "notes": ["The parameters are for atoms at rest. Velocities are for the γ ray of 89.4 keV. The coupling is eQVzz, for the excited level's tabulated quadrupole moment Q of +231 mb (Stone, IAEA, INDC(NDS)-0833, 2021).", "The isomer shift is against Ru metal, from the density at the nucleus by a straight line that is fitted to the measured shifts of 11 sites. Four of those are complex ions, which we calculated in salts of our own choice. We haven't compared this nucleus's calculated couplings with measured ones.", "Spin–orbit coupling is left out, which can move the gradients at and beside Hf. In our tests it moved some heavy elements' by next to nothing, and Bi's in Bi₂Se₃ by over half."], "structure": {"cell": {"a": 4.365, "c": 3.167}, "sites": [["Ru", "2e", 0, 0.5, 0.5], ["Hf", "1a", 0, 0, 0], ["Al", "1c", 0.5, 0.5, 0]], "relaxed_in": "r²SCAN", "starting_structure": "a calculated one from the Alexandria database"}, "values": {"sites": {"Ru": {"isomer_shift_mm_per_s": -0.29, "quadrupole_coupling_mm_per_s": -0.44, "Vzz_1e21_V_per_m2": -5.68, "asymmetry": 0.02, "Vzz_axis": "at right angles to c"}}}, "ground_state": {"method": "r²SCAN", "program": "dft", "energy_above_hull_meV_per_atom": 4, "magnetic_order": "none"}, "notes_on_the_results": {"notes": ["By Löwdin's projections, Ru's d orbitals hold 7.52 electrons, and dxy + dx²−y² − (dxz + dyz)/2 − dz² is −0.05, with z along the axis of Vzz. These counts move charge from anions to cations, so they compare only between sites with like neighbours, and to about 0.03 electron. A positive imbalance makes Vzz more positive, but uneven p orbitals, which aren't counted, often outweigh it."]}, "run_times": {"this_property": ["r²SCAN single point with electric field gradients (4 atoms, 16,200 k-points): 14 s on 16 vCPUs (AMD EPYC).", "r²SCAN single point with electric field gradients (4 atoms, 6,084 k-points): 24 s on 4 vCPUs (AMD EPYC).", "r²SCAN single point (4 atoms, 3,388 k-points): 16 s on 4 vCPUs (AMD EPYC).", "Together these used 6.4 vCPU-minutes."]}}